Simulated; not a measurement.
{"material": "amorphous Y₀.₉Ca₀.₁O₁.₄₅ on GaN", "family": "amorphous insulators on GaN and silicon carbide", "design": {"channel": "GaN", "host": "Y", "guest": "Ca", "share": 0.1, "nitrogen": 0}, "what": "one periodic stack of amorphous Y₀.₉Ca₀.₁O₁.₄₅ and GaN(0001), with two interfaces", "formula": "Ca4Ga120Y38H18N120O70", "method": "Quenched from the melt with the learned potential PET-MAD, and partly relaxed in r²SCAN with the channel's inner planes held. The barriers use this stack's line-up, HSE06 edges for the channel, and dielectric-dependent PBE0 edges for the vibrating glass. The channel is two mirrored halves, whose backs are capped with hydrogen and face each other across a gap.", "check_against_measurements": {"summary": "Barriers for holes were compared with 18 photoemission values from three groups, mostly of simple oxides on GaN. A change of insulator within one group's values was 0.63 eV off, against 1.03 eV for predicting no change, but among the metal oxides alone it was hardly better than predicting no change. Barriers for electrons failed the same check (1.6 eV off, no better than no change), and oxynitrides, the interface's own dipole and the other properties are unchecked.", "properties": {"barrier for holes": {"bar": "missed, with an error in a change of 0.63 eV, where 0.5 was allowed and predicting no change gives 1.03", "least_change_taken_as_resolved": "0.65 eV"}}, "failed": {"barrier for electrons": "an error in a change of 1.63 eV, against a bar of 0.50 and 1.60 for predicting no change"}}, "known_limit": "Against 12 measured cases on GaN and SiC, ten of this method's conduction edges were within about 0.8 eV, as often high as low. MgO's was about 3 eV too low, and that of an oxide of Al and Ti 1.5 eV too high. So a change in the barrier for electrons between insulators was no better than predicting none.", "caveats": ["By our own rule, a cell is partly crystallised if its cations' strongest Bragg peak is over half a perfect crystal's. Glassy ones have 0.15 to 0.4 of it, and some lie between.", "The hybrid's gaps of these glasses can miss those of real films by about 2 eV either way. Silica's is 9.9 eV against a measured 8.9 (Afanas'ev and Stesmans, 2000), and MgO's barriers on GaN are 2.3 eV for holes and 0.1 for electrons, against a measured 1.2 and 2.8 (Supardan and colleagues, 2019)."], "quench_ps": 13.8, "partly_crystallised": false, "strongest_bragg_peak_of_the_cations": 0.351, "barriers_ev": {"electrons": 1.728, "holes": 0.6}, "r2scan_gap_at_one_k_point_ev": 1.839, "largest_force_left_ev_angstrom": 0.105, "structure_from_learned_potential": {"lattice_angstrom": [[9.567, 5.524, 0.0], [-9.567, 5.524, 0.0], [0.0, 0.0, 48.347]], "sites_fractional": [["Ga", 0.0081, 0.5085, 0.5796], ["Ga", 0.1621, 0.8318, 0.5821], ["Ga", 0.0066, 0.0123, 0.5836], ["Ga", 0.1717, 0.3367, 0.5713], ["Ga", 0.3369, 0.6724, 0.5815], ["Ga", 0.3446, 0.167, 0.581], ["Ga", 0.4968, 0.4968, 0.5825], ["Ga", 0.6693, 0.8323, 0.5809], ["Ga", 0.5085, 0.0022, 0.5832], ["Ga", 0.6748, 0.3449, 0.5807], ["Ga", 0.8357, 0.6693, 0.571], ["Ga", 0.839, 0.1758, 0.5824], ["N", 0.1726, 0.6737, 0.5667], ["N", 0.3359, 0.9953, 0.5684], ["N", 0.1757, 0.1699, 0.5669], ["N", 0.3377, 0.5057, 0.5665], ["N", 0.5051, 0.8347, 0.5672], ["N", 0.5044, 0.3374, 0.5671], ["N", 0.6637, 0.6627, 0.5669], ["N", 0.8374, 0.0057, 0.5689], ["N", 0.6725, 0.1751, 0.5682], ["N", 0.8415, 0.5053, 0.5649], ["N", 0.0008, 0.8431, 0.5671], ["N", 0.0036, 0.3373, 0.5664], ["Ga", 0.1682, 0.6683, 0.5268], ["Ga", 0.3345, 0.9987, 0.5277], ["Ga", 0.168, 0.1645, 0.526], ["Ga", 0.3363, 0.5035, 0.5258], ["Ga", 0.5005, 0.8342, 0.5272], ["Ga", 0.5005, 0.3338, 0.527], ["Ga", 0.6636, 0.6661, 0.5259], ["Ga", 0.834, 0.0011, 0.5278], ["Ga", 0.6667, 0.167, 0.5276], ["Ga", 0.8336, 0.498, 0.525], ["Ga", 0.0032, 0.8372, 0.526], ["Ga", 0.9977, 0.3331, 0.5257], ["N", 0.0, 0.5, 0.5134], ["N", 0.1667, 0.8333, 0.5134], ["N", 0.0, 0.0, 0.5134], ["N", 0.1667, 0.3333, 0.5134], ["N", 0.3333, 0.6667, 0.5134], ["N", 0.3333, 0.1667, 0.5134], ["N", 0.5, 0.5, 0.5134], ["N", 0.6667, 0.8333, 0.5134], ["N", 0.5, 0.0, 0.5134], ["N", 0.6667, 0.3333, 0.5134], ["N", 0.8333, 0.6667, 0.5134], ["N", 0.8333, 0.1667, 0.5134], ["Ga", 0.0, 0.5, 0.4729], ["Ga", 0.1667, 0.8333, 0.4729], ["Ga", 0.0, 0.0, 0.4729], ["Ga", 0.1667, 0.3333, 0.4729], ["Ga", 0.3333, 0.6667, 0.4729], ["Ga", 0.3333, 0.1667, 0.4729], ["Ga", 0.5, 0.5, 0.4729], ["Ga", 0.6667, 0.8333, 0.4729], ["Ga", 0.5, 0.0, 0.4729], ["Ga", 0.6667, 0.3333, 0.4729], ["Ga", 0.8333, 0.6667, 0.4729], ["Ga", 0.8333, 0.1667, 0.4729], ["N", 0.1667, 0.6667, 0.4597], ["N", 0.3333, 1.0, 0.4597], ["N", 0.1667, 0.1667, 0.4597], ["N", 0.3333, 0.5, 0.4597], ["N", 0.5, 0.8333, 0.4597], ["N", 0.5, 0.3333, 0.4597], ["N", 0.6667, 0.6667, 0.4597], ["N", 0.8333, 1.0, 0.4597], ["N", 0.6667, 0.1667, 0.4597], ["N", 0.8333, 0.5, 0.4597], ["N", 0.0, 0.8333, 0.4597], ["N", 1.0, 0.3333, 0.4597], ["Ga", 0.1667, 0.6667, 0.4192], ["Ga", 0.3333, 1.0, 0.4192], ["Ga", 0.1667, 0.1667, 0.4192], ["Ga", 0.3333, 0.5, 0.4192], ["Ga", 0.5, 0.8333, 0.4192], ["Ga", 0.5, 0.3333, 0.4192], ["Ga", 0.6667, 0.6667, 0.4192], ["Ga", 0.8333, 1.0, 0.4192], ["Ga", 0.6667, 0.1667, 0.4192], ["Ga", 0.8333, 0.5, 0.4192], ["Ga", 0.0, 0.8333, 0.4192], ["Ga", 1.0, 0.3333, 0.4192], ["N", 0.0, 0.5, 0.4059], ["N", 0.1667, 0.8333, 0.4059], ["N", 0.0, 0.0, 0.4059], ["N", 0.1667, 0.3333, 0.4059], ["N", 0.3333, 0.6667, 0.4059], ["N", 0.3333, 0.1667, 0.4059], ["N", 0.5, 0.5, 0.4059], ["N", 0.6667, 0.8333, 0.4059], ["N", 0.5, 0.0, 0.4059], ["N", 0.6667, 0.3333, 0.4059], ["N", 0.8333, 0.6667, 0.4059], ["N", 0.8333, 0.1667, 0.4059], ["Ga", 0.0, 0.5, 0.3655], ["Ga", 0.1667, 0.8333, 0.3655], ["Ga", 0.0, 0.0, 0.3655], ["Ga", 0.1667, 0.3333, 0.3655], ["Ga", 0.3333, 0.6667, 0.3655], ["Ga", 0.3333, 0.1667, 0.3655], ["Ga", 0.5, 0.5, 0.3655], ["Ga", 0.6667, 0.8333, 0.3655], ["Ga", 0.5, 0.0, 0.3655], ["Ga", 0.6667, 0.3333, 0.3655], ["Ga", 0.8333, 0.6667, 0.3655], ["Ga", 0.8333, 0.1667, 0.3655], ["N", 0.1667, 0.6667, 0.3522], ["N", 0.3333, 1.0, 0.3522], ["N", 0.1667, 0.1667, 0.3522], ["N", 0.3333, 0.5, 0.3522], ["N", 0.5, 0.8333, 0.3522], ["N", 0.5, 0.3333, 0.3522], ["N", 0.6667, 0.6667, 0.3522], ["N", 0.8333, 1.0, 0.3522], ["N", 0.6667, 0.1667, 0.3522], ["N", 0.8333, 0.5, 0.3522], ["N", 0.0, 0.8333, 0.3522], ["N", 1.0, 0.3333, 0.3522], ["H", 0.3333, 1.0, 0.3311], ["H", 0.1667, 0.1667, 0.3311], ["H", 0.3333, 0.5, 0.3311], ["H", 0.5, 0.8333, 0.3311], ["H", 0.6667, 0.6667, 0.3311], ["H", 0.6667, 0.1667, 0.3311], ["H", 0.8333, 0.5, 0.3311], ["H", 0.0, 0.8333, 0.3311], ["H", 1.0, 0.3333, 0.3311], ["Ga", 0.9937, 0.4949, 0.998], ["Ga", 0.1597, 0.8276, 0.9998], ["Ga", 0.9976, 0.9961, 0.009], ["Ga", 0.1661, 0.3347, 0.0001], ["Ga", 0.3388, 0.6721, 0.9982], ["Ga", 0.3305, 0.164, 0.9979], ["Ga", 0.4973, 0.499, 0.9998], ["Ga", 0.6699, 0.83, 0.0018], ["Ga", 0.4929, 0.0011, 0.0008], ["Ga", 0.6613, 0.3302, 0.996], ["Ga", 0.8271, 0.6587, 0.0007], ["Ga", 0.8253, 0.1624, 0.9985], ["N", 0.1645, 0.6628, 0.012], ["N", 0.3245, 0.9971, 0.0133], ["N", 0.1655, 0.1662, 0.0131], ["N", 0.3309, 0.501, 0.013], ["N", 0.5033, 0.8368, 0.0131], ["N", 0.4952, 0.3295, 0.0121], ["N", 0.6633, 0.6621, 0.0145], ["N", 0.833, 0.0017, 0.0144], ["N", 0.6628, 0.1653, 0.0127], ["N", 0.8289, 0.4928, 0.013], ["N", 0.9945, 0.8277, 0.0144], ["N", 0.9952, 0.3285, 0.0121], ["Ga", 0.1664, 0.6652, 0.0528], ["Ga", 0.3322, 0.9999, 0.0536], ["Ga", 0.1696, 0.1692, 0.0544], ["Ga", 0.3337, 0.501, 0.0534], ["Ga", 0.4997, 0.8336, 0.0535], ["Ga", 0.5005, 0.3329, 0.0527], ["Ga", 0.6662, 0.6655, 0.0542], ["Ga", 0.8313, 0.0011, 0.055], ["Ga", 0.6663, 0.1674, 0.053], ["Ga", 0.8324, 0.4976, 0.0531], ["Ga", 0.9996, 0.8301, 0.055], ["Ga", 0.999, 0.333, 0.0529], ["N", 0.0, 0.5, 0.067], ["N", 0.1667, 0.8333, 0.067], ["N", 0.0, 0.0, 0.067], ["N", 0.1667, 0.3333, 0.067], ["N", 0.3333, 0.6667, 0.067], ["N", 0.3333, 0.1667, 0.067], ["N", 0.5, 0.5, 0.067], ["N", 0.6667, 0.8333, 0.067], ["N", 0.5, 0.0, 0.067], ["N", 0.6667, 0.3333, 0.067], ["N", 0.8333, 0.6667, 0.067], ["N", 0.8333, 0.1667, 0.067], ["Ga", 0.0, 0.5, 0.1074], ["Ga", 0.1667, 0.8333, 0.1074], ["Ga", 0.0, 0.0, 0.1074], ["Ga", 0.1667, 0.3333, 0.1074], ["Ga", 0.3333, 0.6667, 0.1074], ["Ga", 0.3333, 0.1667, 0.1074], ["Ga", 0.5, 0.5, 0.1074], ["Ga", 0.6667, 0.8333, 0.1074], ["Ga", 0.5, 0.0, 0.1074], ["Ga", 0.6667, 0.3333, 0.1074], ["Ga", 0.8333, 0.6667, 0.1074], ["Ga", 0.8333, 0.1667, 0.1074], ["N", 0.1667, 0.6667, 0.1207], ["N", 0.3333, 1.0, 0.1207], ["N", 0.1667, 0.1667, 0.1207], ["N", 0.3333, 0.5, 0.1207], ["N", 0.5, 0.8333, 0.1207], ["N", 0.5, 0.3333, 0.1207], ["N", 0.6667, 0.6667, 0.1207], ["N", 0.8333, 1.0, 0.1207], ["N", 0.6667, 0.1667, 0.1207], ["N", 0.8333, 0.5, 0.1207], ["N", 0.0, 0.8333, 0.1207], ["N", 1.0, 0.3333, 0.1207], ["Ga", 0.1667, 0.6667, 0.1612], ["Ga", 0.3333, 1.0, 0.1612], ["Ga", 0.1667, 0.1667, 0.1612], ["Ga", 0.3333, 0.5, 0.1612], ["Ga", 0.5, 0.8333, 0.1612], ["Ga", 0.5, 0.3333, 0.1612], ["Ga", 0.6667, 0.6667, 0.1612], ["Ga", 0.8333, 1.0, 0.1612], ["Ga", 0.6667, 0.1667, 0.1612], ["Ga", 0.8333, 0.5, 0.1612], ["Ga", 0.0, 0.8333, 0.1612], ["Ga", 1.0, 0.3333, 0.1612], ["N", 0.0, 0.5, 0.1744], ["N", 0.1667, 0.8333, 0.1744], ["N", 0.0, 0.0, 0.1744], ["N", 0.1667, 0.3333, 0.1744], ["N", 0.3333, 0.6667, 0.1744], ["N", 0.3333, 0.1667, 0.1744], ["N", 0.5, 0.5, 0.1744], ["N", 0.6667, 0.8333, 0.1744], ["N", 0.5, 0.0, 0.1744], ["N", 0.6667, 0.3333, 0.1744], ["N", 0.8333, 0.6667, 0.1744], ["N", 0.8333, 0.1667, 0.1744], ["Ga", 0.0, 0.5, 0.2149], ["Ga", 0.1667, 0.8333, 0.2149], ["Ga", 0.0, 0.0, 0.2149], ["Ga", 0.1667, 0.3333, 0.2149], ["Ga", 0.3333, 0.6667, 0.2149], ["Ga", 0.3333, 0.1667, 0.2149], ["Ga", 0.5, 0.5, 0.2149], ["Ga", 0.6667, 0.8333, 0.2149], ["Ga", 0.5, 0.0, 0.2149], ["Ga", 0.6667, 0.3333, 0.2149], ["Ga", 0.8333, 0.6667, 0.2149], ["Ga", 0.8333, 0.1667, 0.2149], ["N", 0.1667, 0.6667, 0.2281], ["N", 0.3333, 1.0, 0.2281], ["N", 0.1667, 0.1667, 0.2281], ["N", 0.3333, 0.5, 0.2281], ["N", 0.5, 0.8333, 0.2281], ["N", 0.5, 0.3333, 0.2281], ["N", 0.6667, 0.6667, 0.2281], ["N", 0.8333, 1.0, 0.2281], ["N", 0.6667, 0.1667, 0.2281], ["N", 0.8333, 0.5, 0.2281], ["N", 0.0, 0.8333, 0.2281], ["N", 1.0, 0.3333, 0.2281], ["H", 0.3333, 1.0, 0.2492], ["H", 0.1667, 0.1667, 0.2492], ["H", 0.3333, 0.5, 0.2492], ["H", 0.5, 0.8333, 0.2492], ["H", 0.6667, 0.6667, 0.2492], ["H", 0.6667, 0.1667, 0.2492], ["H", 0.8333, 0.5, 0.2492], ["H", 0.0, 0.8333, 0.2492], ["H", 1.0, 0.3333, 0.2492], ["Y", 0.8797, 0.0765, 0.8207], ["O", 0.0123, 0.5186, 0.6164], ["O", 0.6391, 0.067, 0.907], ["O", 0.1053, 0.8108, 0.6187], ["O", 0.6751, 0.2336, 0.7792], ["Y", 0.4778, 0.1041, 0.756], ["Y", 0.0351, 0.9225, 0.8815], ["O", 0.7299, 0.5199, 0.8284], ["O", 0.5517, 0.5018, 0.9049], ["O", 0.3342, 0.0332, 0.7158], ["O", 0.6523, 0.3132, 0.959], ["O", 0.8702, 0.8, 0.8043], ["Y", 0.107, 0.2943, 0.8778], ["O", 0.2348, 0.5278, 0.8612], ["O", 0.7311, 0.112, 0.8444], ["Y", 0.4642, 0.8916, 0.8178], ["Y", 0.437, 0.4514, 0.7565], ["O", 0.9109, 0.4076, 0.7261], ["O", 0.2804, 0.437, 0.9089], ["O", 0.1723, 0.6788, 0.9127], ["O", 0.2299, 0.7036, 0.8175], ["O", 0.5574, 0.4056, 0.7235], ["Y", 0.6821, 0.6732, 0.9371], ["Y", 0.7728, 0.4669, 0.7067], ["O", 0.0534, 0.9771, 0.7358], ["Y", 0.7222, 0.9972, 0.6392], ["O", 0.874, 0.2016, 0.6206], ["Y", 0.7609, 0.7889, 0.6991], ["O", 0.3643, 0.6928, 0.9605], ["O", 0.9064, 0.1381, 0.7751], ["O", 0.4143, 0.9008, 0.7746], ["Y", 0.1896, 0.5252, 0.9384], ["Y", 0.9006, 0.8013, 0.7596], ["Y", 0.1961, 0.0081, 0.6446], ["O", 0.089, 0.2633, 0.8316], ["Y", 0.7802, 0.2886, 0.929], ["O", 0.8255, 0.6501, 0.9636], ["Y", 0.7194, 0.5242, 0.8764], ["O", 0.6167, 0.3021, 0.8687], ["O", 0.6557, 0.8828, 0.8077], ["Ca", 0.1196, 0.1784, 0.7581], ["O", 0.3739, 0.1575, 0.6178], ["Ca", 0.1322, 0.2775, 0.6434], ["O", 0.1724, 0.3278, 0.9615], ["O", 0.5748, 0.0184, 0.7277], ["Ca", 0.6727, 0.9549, 0.7606], ["O", 0.8371, 0.4807, 0.9067], ["O", 0.6995, 0.7798, 0.7425], ["Y", 0.2113, 0.7063, 0.7679], ["Ca", 0.1465, 0.4869, 0.7104], ["Y", 0.9553, 0.6473, 0.8167], ["O", 0.7056, 0.4035, 0.6168], ["Y", 0.6904, 0.9357, 0.8751], ["O", 0.6709, 0.3193, 0.6713], ["Y", 0.9728, 0.652, 0.9337], ["O", 0.3053, 0.1524, 0.9594], ["O", 0.0165, 0.6966, 0.7729], ["O", 0.5888, 0.7838, 0.911], ["O", 0.6332, 0.8671, 0.6752], ["O", 0.1255, 0.1338, 0.9055], ["Y", 0.3494, 0.2344, 0.7104], ["O", 0.0309, 0.745, 0.8577], ["Y", 0.6912, 0.2862, 0.8247], ["Y", 0.5224, 0.3394, 0.644], ["Y", 0.1754, 0.6538, 0.6486], ["O", 0.6726, 0.6194, 0.6669], ["Y", 0.5847, 0.9166, 0.9435], ["O", 0.464, 0.9947, 0.963], ["Y", 0.8771, 0.7006, 0.6439], ["O", 0.0666, 0.409, 0.6649], ["O", 0.2943, 0.2283, 0.6662], ["O", 0.4286, 0.5389, 0.7981], ["Y", 0.4447, 0.6117, 0.8838], ["O", 0.9088, 0.0045, 0.8632], ["O", 0.9431, 0.5864, 0.6676], ["O", 0.6875, 0.8098, 0.6183], ["O", 0.342, 0.6598, 0.6768], ["O", 0.2573, 0.3614, 0.7275], ["Y", 0.3819, 0.3474, 0.9338], ["O", 0.4742, 0.0823, 0.8291], ["Y", 0.106, 0.8426, 0.7074], ["O", 0.2451, 0.867, 0.6694], ["Y", 0.2945, 0.9727, 0.9384], ["O", 0.98, 0.2877, 0.913], ["Y", 0.4983, 0.6634, 0.6482], ["O", 0.2755, 0.9675, 0.8918], ["O", 0.9919, 0.4848, 0.9595], ["Y", 0.0064, 0.1529, 0.94], ["O", 0.8837, 0.77, 0.9093], ["O", 0.1482, 0.4817, 0.7702], ["O", 0.4526, 0.8434, 0.8646], ["O", 0.4652, 0.4798, 0.6201], ["O", 0.354, 0.2315, 0.7613], ["Y", 0.6479, 0.6777, 0.8161], ["Y", 0.4173, 0.878, 0.6989], ["O", 0.2208, 0.7297, 0.7225], ["Y", 0.4925, 0.0821, 0.8736], ["O", 0.5595, 0.9988, 0.6187], ["Y", 0.8627, 0.3736, 0.6462], ["O", 0.3361, 0.6636, 0.6189], ["O", 0.8108, 0.1338, 0.96], ["O", 0.6327, 0.6952, 0.8592], ["O", 0.9743, 0.8761, 0.6713], ["O", 0.8772, 0.6915, 0.7186], ["O", 0.1314, 0.825, 0.9622], ["Y", 0.2134, 0.7263, 0.869], ["O", 0.7059, 0.842, 0.9646], ["Y", 0.201, 0.4801, 0.8152], ["Y", 0.9039, 0.3412, 0.7686], ["O", 0.5006, 0.5077, 0.962], ["O", 0.0482, 0.0595, 0.6201], ["O", 0.9256, 0.4273, 0.8121]]}, "structure_after_r2scan": {"lattice_angstrom": [[9.567, 5.524, 0.0], [-9.567, 5.524, 0.0], [0.0, 0.0, 48.347]], "sites_fractional": [["Ga", 0.0067, 0.5067, 0.5802], ["Ga", 0.1602, 0.8292, 0.582], ["Ga", 0.0055, 0.0098, 0.5836], ["Ga", 0.1709, 0.3361, 0.5721], ["Ga", 0.3369, 0.6714, 0.5818], ["Ga", 0.3418, 0.166, 0.581], ["Ga", 0.4961, 0.495, 0.5828], ["Ga", 0.6671, 0.8317, 0.5808], ["Ga", 0.503, 0.0017, 0.583], ["Ga", 0.6739, 0.3433, 0.5813], ["Ga", 0.8348, 0.6681, 0.5715], ["Ga", 0.8373, 0.1726, 0.5825], ["N", 0.1715, 0.6712, 0.5669], ["N", 0.3319, 0.9943, 0.568], ["N", 0.174, 0.1693, 0.5669], ["N", 0.3376, 0.5046, 0.5667], ["N", 0.5035, 0.8352, 0.5673], ["N", 0.5037, 0.336, 0.5672], ["N", 0.6632, 0.6625, 0.5672], ["N", 0.8364, 0.0038, 0.5687], ["N", 0.671, 0.1732, 0.5684], ["N", 0.8405, 0.5041, 0.5652], ["N", 0.9996, 0.8411, 0.5669], ["N", 0.0022, 0.3355, 0.5668], ["Ga", 0.1681, 0.668, 0.5271], ["Ga", 0.3339, 0.9985, 0.5277], ["Ga", 0.1679, 0.1647, 0.5262], ["Ga", 0.3363, 0.5034, 0.5261], ["Ga", 0.5002, 0.8343, 0.5274], ["Ga", 0.5005, 0.3337, 0.5272], ["Ga", 0.6636, 0.6661, 0.5262], ["Ga", 0.8341, 0.0009, 0.5279], ["Ga", 0.6666, 0.1669, 0.5279], ["Ga", 0.8336, 0.498, 0.5254], ["Ga", 0.0028, 0.837, 0.5262], ["Ga", 0.9977, 0.333, 0.5261], ["N", 0.0, 0.5, 0.5134], ["N", 0.1667, 0.8333, 0.5134], ["N", 0.0, 0.0, 0.5134], ["N", 0.1667, 0.3333, 0.5134], ["N", 0.3333, 0.6667, 0.5134], ["N", 0.3333, 0.1667, 0.5134], ["N", 0.5, 0.5, 0.5134], ["N", 0.6667, 0.8333, 0.5134], ["N", 0.5, 0.0, 0.5134], ["N", 0.6667, 0.3333, 0.5134], ["N", 0.8333, 0.6667, 0.5134], ["N", 0.8333, 0.1667, 0.5134], ["Ga", 0.0, 0.5, 0.4729], ["Ga", 0.1667, 0.8333, 0.4729], ["Ga", 0.0, 0.0, 0.4729], ["Ga", 0.1667, 0.3333, 0.4729], ["Ga", 0.3333, 0.6667, 0.4729], ["Ga", 0.3333, 0.1667, 0.4729], ["Ga", 0.5, 0.5, 0.4729], ["Ga", 0.6667, 0.8333, 0.4729], ["Ga", 0.5, 0.0, 0.4729], ["Ga", 0.6667, 0.3333, 0.4729], ["Ga", 0.8333, 0.6667, 0.4729], ["Ga", 0.8333, 0.1667, 0.4729], ["N", 0.1667, 0.6667, 0.4597], ["N", 0.3333, 1.0, 0.4597], ["N", 0.1667, 0.1667, 0.4597], ["N", 0.3333, 0.5, 0.4597], ["N", 0.5, 0.8333, 0.4597], ["N", 0.5, 0.3333, 0.4597], ["N", 0.6667, 0.6667, 0.4597], ["N", 0.8333, 1.0, 0.4597], ["N", 0.6667, 0.1667, 0.4597], ["N", 0.8333, 0.5, 0.4597], ["N", 0.0, 0.8333, 0.4597], ["N", 1.0, 0.3333, 0.4597], ["Ga", 0.1667, 0.6667, 0.4192], ["Ga", 0.3333, 1.0, 0.4192], ["Ga", 0.1667, 0.1667, 0.4192], ["Ga", 0.3333, 0.5, 0.4192], ["Ga", 0.5, 0.8333, 0.4192], ["Ga", 0.5, 0.3333, 0.4192], ["Ga", 0.6667, 0.6667, 0.4192], ["Ga", 0.8333, 1.0, 0.4192], ["Ga", 0.6667, 0.1667, 0.4192], ["Ga", 0.8333, 0.5, 0.4192], ["Ga", 0.0, 0.8333, 0.4192], ["Ga", 1.0, 0.3333, 0.4192], ["N", 0.0, 0.5, 0.4059], ["N", 0.1667, 0.8333, 0.4059], ["N", 0.0, 0.0, 0.4059], ["N", 0.1667, 0.3333, 0.4059], ["N", 0.3333, 0.6667, 0.4059], ["N", 0.3333, 0.1667, 0.4059], ["N", 0.5, 0.5, 0.4059], ["N", 0.6667, 0.8333, 0.4059], ["N", 0.5, 0.0, 0.4059], ["N", 0.6667, 0.3333, 0.4059], ["N", 0.8333, 0.6667, 0.4059], ["N", 0.8333, 0.1667, 0.4059], ["Ga", 0.0, 0.5, 0.3655], ["Ga", 0.1667, 0.8333, 0.3655], ["Ga", 0.0, 0.0, 0.3655], ["Ga", 0.1667, 0.3333, 0.3655], ["Ga", 0.3333, 0.6667, 0.3655], ["Ga", 0.3333, 0.1667, 0.3655], ["Ga", 0.5, 0.5, 0.3655], ["Ga", 0.6667, 0.8333, 0.3655], ["Ga", 0.5, 0.0, 0.3655], ["Ga", 0.6667, 0.3333, 0.3655], ["Ga", 0.8333, 0.6667, 0.3655], ["Ga", 0.8333, 0.1667, 0.3655], ["N", 0.1667, 0.6667, 0.3522], ["N", 0.3333, 1.0, 0.3522], ["N", 0.1667, 0.1667, 0.3522], ["N", 0.3333, 0.5, 0.3522], ["N", 0.5, 0.8333, 0.3522], ["N", 0.5, 0.3333, 0.3522], ["N", 0.6667, 0.6667, 0.3522], ["N", 0.8333, 1.0, 0.3522], ["N", 0.6667, 0.1667, 0.3522], ["N", 0.8333, 0.5, 0.3522], ["N", 0.0, 0.8333, 0.3522], ["N", 1.0, 0.3333, 0.3522], ["H", 0.3333, 1.0, 0.3311], ["H", 0.1667, 0.1667, 0.3311], ["H", 0.3333, 0.5, 0.3311], ["H", 0.5, 0.8333, 0.3311], ["H", 0.6667, 0.6667, 0.3311], ["H", 0.6667, 0.1667, 0.3311], ["H", 0.8333, 0.5, 0.3311], ["H", 0.0, 0.8333, 0.3311], ["H", 1.0, 0.3333, 0.3311], ["Ga", 0.9941, 0.4959, 0.9981], ["Ga", 0.1604, 0.8283, 0.9997], ["Ga", 0.998, 0.996, 0.0088], ["Ga", 0.166, 0.3344, 0.0001], ["Ga", 0.3381, 0.6711, 0.998], ["Ga", 0.331, 0.1643, 0.9981], ["Ga", 0.4979, 0.4993, 0.9999], ["Ga", 0.6705, 0.8303, 0.0016], ["Ga", 0.4931, 0.0007, 0.0008], ["Ga", 0.6621, 0.3305, 0.9962], ["Ga", 0.8278, 0.6591, 0.0006], ["Ga", 0.8258, 0.1631, 0.9985], ["N", 0.165, 0.6634, 0.0121], ["N", 0.3252, 0.9975, 0.0134], ["N", 0.166, 0.1662, 0.0132], ["N", 0.3312, 0.5007, 0.013], ["N", 0.5033, 0.8362, 0.013], ["N", 0.496, 0.3299, 0.0122], ["N", 0.6642, 0.6627, 0.0144], ["N", 0.8335, 0.002, 0.0144], ["N", 0.663, 0.1652, 0.0128], ["N", 0.8293, 0.4933, 0.013], ["N", 0.9951, 0.8278, 0.0144], ["N", 0.9955, 0.3291, 0.0121], ["Ga", 0.1665, 0.6654, 0.0527], ["Ga", 0.3322, 1.0, 0.0535], ["Ga", 0.1696, 0.1693, 0.0543], ["Ga", 0.3338, 0.5011, 0.0532], ["Ga", 0.4997, 0.8335, 0.0533], ["Ga", 0.5006, 0.333, 0.0526], ["Ga", 0.6662, 0.6655, 0.054], ["Ga", 0.8312, 0.001, 0.0548], ["Ga", 0.6663, 0.1674, 0.0529], ["Ga", 0.8325, 0.4977, 0.053], ["Ga", 0.9995, 0.83, 0.0548], ["Ga", 0.999, 0.3331, 0.0528], ["N", 0.0, 0.5, 0.067], ["N", 0.1667, 0.8333, 0.067], ["N", 0.0, 0.0, 0.067], ["N", 0.1667, 0.3333, 0.067], ["N", 0.3333, 0.6667, 0.067], ["N", 0.3333, 0.1667, 0.067], ["N", 0.5, 0.5, 0.067], ["N", 0.6667, 0.8333, 0.067], ["N", 0.5, 0.0, 0.067], ["N", 0.6667, 0.3333, 0.067], ["N", 0.8333, 0.6667, 0.067], ["N", 0.8333, 0.1667, 0.067], ["Ga", 0.0, 0.5, 0.1074], ["Ga", 0.1667, 0.8333, 0.1074], ["Ga", 0.0, 0.0, 0.1074], ["Ga", 0.1667, 0.3333, 0.1074], ["Ga", 0.3333, 0.6667, 0.1074], ["Ga", 0.3333, 0.1667, 0.1074], ["Ga", 0.5, 0.5, 0.1074], ["Ga", 0.6667, 0.8333, 0.1074], ["Ga", 0.5, 0.0, 0.1074], ["Ga", 0.6667, 0.3333, 0.1074], ["Ga", 0.8333, 0.6667, 0.1074], ["Ga", 0.8333, 0.1667, 0.1074], ["N", 0.1667, 0.6667, 0.1207], ["N", 0.3333, 1.0, 0.1207], ["N", 0.1667, 0.1667, 0.1207], ["N", 0.3333, 0.5, 0.1207], ["N", 0.5, 0.8333, 0.1207], ["N", 0.5, 0.3333, 0.1207], ["N", 0.6667, 0.6667, 0.1207], ["N", 0.8333, 1.0, 0.1207], ["N", 0.6667, 0.1667, 0.1207], ["N", 0.8333, 0.5, 0.1207], ["N", 0.0, 0.8333, 0.1207], ["N", 1.0, 0.3333, 0.1207], ["Ga", 0.1667, 0.6667, 0.1612], ["Ga", 0.3333, 1.0, 0.1612], ["Ga", 0.1667, 0.1667, 0.1612], ["Ga", 0.3333, 0.5, 0.1612], ["Ga", 0.5, 0.8333, 0.1612], ["Ga", 0.5, 0.3333, 0.1612], ["Ga", 0.6667, 0.6667, 0.1612], ["Ga", 0.8333, 1.0, 0.1612], ["Ga", 0.6667, 0.1667, 0.1612], ["Ga", 0.8333, 0.5, 0.1612], ["Ga", 0.0, 0.8333, 0.1612], ["Ga", 1.0, 0.3333, 0.1612], ["N", 0.0, 0.5, 0.1744], ["N", 0.1667, 0.8333, 0.1744], ["N", 0.0, 0.0, 0.1744], ["N", 0.1667, 0.3333, 0.1744], ["N", 0.3333, 0.6667, 0.1744], ["N", 0.3333, 0.1667, 0.1744], ["N", 0.5, 0.5, 0.1744], ["N", 0.6667, 0.8333, 0.1744], ["N", 0.5, 0.0, 0.1744], ["N", 0.6667, 0.3333, 0.1744], ["N", 0.8333, 0.6667, 0.1744], ["N", 0.8333, 0.1667, 0.1744], ["Ga", 0.0, 0.5, 0.2149], ["Ga", 0.1667, 0.8333, 0.2149], ["Ga", 0.0, 0.0, 0.2149], ["Ga", 0.1667, 0.3333, 0.2149], ["Ga", 0.3333, 0.6667, 0.2149], ["Ga", 0.3333, 0.1667, 0.2149], ["Ga", 0.5, 0.5, 0.2149], ["Ga", 0.6667, 0.8333, 0.2149], ["Ga", 0.5, 0.0, 0.2149], ["Ga", 0.6667, 0.3333, 0.2149], ["Ga", 0.8333, 0.6667, 0.2149], ["Ga", 0.8333, 0.1667, 0.2149], ["N", 0.1667, 0.6667, 0.2281], ["N", 0.3333, 1.0, 0.2281], ["N", 0.1667, 0.1667, 0.2281], ["N", 0.3333, 0.5, 0.2281], ["N", 0.5, 0.8333, 0.2281], ["N", 0.5, 0.3333, 0.2281], ["N", 0.6667, 0.6667, 0.2281], ["N", 0.8333, 1.0, 0.2281], ["N", 0.6667, 0.1667, 0.2281], ["N", 0.8333, 0.5, 0.2281], ["N", 0.0, 0.8333, 0.2281], ["N", 1.0, 0.3333, 0.2281], ["H", 0.3333, 1.0, 0.2492], ["H", 0.1667, 0.1667, 0.2492], ["H", 0.3333, 0.5, 0.2492], ["H", 0.5, 0.8333, 0.2492], ["H", 0.6667, 0.6667, 0.2492], ["H", 0.6667, 0.1667, 0.2492], ["H", 0.8333, 0.5, 0.2492], ["H", 0.0, 0.8333, 0.2492], ["H", 1.0, 0.3333, 0.2492], ["Y", 0.8704, 0.0814, 0.8214], ["O", 0.0082, 0.513, 0.6169], ["O", 0.637, 0.0648, 0.9073], ["O", 0.101, 0.8019, 0.6183], ["O", 0.6646, 0.2195, 0.7798], ["Y", 0.4713, 0.0949, 0.7552], ["Y", 0.032, 0.9216, 0.8806], ["O", 0.7178, 0.5145, 0.8291], ["O", 0.5495, 0.501, 0.9052], ["O", 0.3221, 0.0144, 0.7163], ["O", 0.6529, 0.311, 0.9593], ["O", 0.8557, 0.7806, 0.8024], ["Y", 0.1061, 0.2958, 0.8779], ["O", 0.234, 0.5254, 0.8613], ["O", 0.7139, 0.1047, 0.8449], ["Y", 0.4622, 0.8941, 0.818], ["Y", 0.4222, 0.4303, 0.7565], ["O", 0.901, 0.4007, 0.7271], ["O", 0.2775, 0.4336, 0.9092], ["O", 0.1677, 0.6725, 0.9118], ["O", 0.2317, 0.6985, 0.8175], ["O", 0.541, 0.3817, 0.724], ["Y", 0.6829, 0.6727, 0.9368], ["Y", 0.7615, 0.4556, 0.7072], ["O", 0.0414, 0.9682, 0.7328], ["Y", 0.6956, 0.9932, 0.6394], ["O", 0.8617, 0.1906, 0.6209], ["Y", 0.768, 0.7939, 0.6981], ["O", 0.3597, 0.6873, 0.9605], ["O", 0.8984, 0.133, 0.7757], ["O", 0.4118, 0.8948, 0.7746], ["Y", 0.1845, 0.522, 0.9381], ["Y", 0.894, 0.7926, 0.7583], ["Y", 0.1954, 0.9972, 0.6444], ["O", 0.0797, 0.2649, 0.8323], ["Y", 0.7773, 0.2879, 0.9284], ["O", 0.8269, 0.6513, 0.9636], ["Y", 0.7143, 0.5205, 0.8765], ["O", 0.6129, 0.2987, 0.8699], ["O", 0.6518, 0.8803, 0.8085], ["Ca", 0.1028, 0.1627, 0.7576], ["O", 0.37, 0.1549, 0.6176], ["Ca", 0.1217, 0.2574, 0.6456], ["O", 0.1705, 0.3255, 0.9616], ["O", 0.5689, 0.0102, 0.7275], ["Ca", 0.6679, 0.95, 0.7608], ["O", 0.8324, 0.4823, 0.9075], ["O", 0.7025, 0.7845, 0.7409], ["Y", 0.2081, 0.6993, 0.7684], ["Ca", 0.1352, 0.4748, 0.7108], ["Y", 0.9434, 0.6413, 0.8162], ["O", 0.705, 0.4017, 0.6173], ["Y", 0.683, 0.9284, 0.8745], ["O", 0.6683, 0.3121, 0.6711], ["Y", 0.9741, 0.6546, 0.9332], ["O", 0.3067, 0.1531, 0.9597], ["O", 0.0167, 0.696, 0.7727], ["O", 0.5868, 0.782, 0.9113], ["O", 0.6262, 0.8615, 0.6754], ["O", 0.1165, 0.13, 0.9052], ["Y", 0.3289, 0.212, 0.7109], ["O", 0.0245, 0.7405, 0.857], ["Y", 0.677, 0.283, 0.8248], ["Y", 0.5176, 0.3305, 0.6443], ["Y", 0.175, 0.6433, 0.649], ["O", 0.6768, 0.6199, 0.6666], ["Y", 0.5868, 0.9182, 0.9434], ["O", 0.4619, 0.9907, 0.9632], ["Y", 0.8777, 0.6874, 0.6441], ["O", 0.0605, 0.396, 0.6653], ["O", 0.2881, 0.2139, 0.6665], ["O", 0.4242, 0.5274, 0.7975], ["Y", 0.4411, 0.6099, 0.8845], ["O", 0.9004, 0.9982, 0.8619], ["O", 0.9441, 0.5781, 0.669], ["O", 0.6724, 0.8124, 0.6184], ["O", 0.3383, 0.6471, 0.6771], ["O", 0.2431, 0.3458, 0.7276], ["Y", 0.3809, 0.3482, 0.9342], ["O", 0.4612, 0.0794, 0.83], ["Y", 0.0996, 0.8249, 0.7068], ["O", 0.242, 0.8537, 0.6694], ["Y", 0.2953, 0.9747, 0.9382], ["O", 0.9795, 0.2916, 0.9133], ["Y", 0.4978, 0.6565, 0.6488], ["O", 0.2713, 0.966, 0.8922], ["O", 0.9913, 0.4871, 0.9598], ["Y", 0.0029, 0.1527, 0.9396], ["O", 0.8854, 0.7742, 0.9095], ["O", 0.1399, 0.4739, 0.7713], ["O", 0.4467, 0.8412, 0.8648], ["O", 0.4682, 0.4763, 0.6203], ["O", 0.335, 0.2115, 0.7616], ["Y", 0.6399, 0.6723, 0.8159], ["Y", 0.4115, 0.8652, 0.6994], ["O", 0.2155, 0.7152, 0.7228], ["Y", 0.4891, 0.0777, 0.8738], ["O", 0.5342, 0.998, 0.6195], ["Y", 0.8611, 0.3665, 0.6469], ["O", 0.3353, 0.6577, 0.6191], ["O", 0.8096, 0.1337, 0.9602], ["O", 0.6257, 0.6934, 0.8592], ["O", 0.978, 0.8665, 0.6707], ["O", 0.8674, 0.68, 0.7183], ["O", 0.1325, 0.8274, 0.9623], ["Y", 0.2081, 0.7211, 0.8679], ["O", 0.7066, 0.8418, 0.9645], ["Y", 0.2075, 0.478, 0.8151], ["Y", 0.8959, 0.3352, 0.7696], ["O", 0.5025, 0.5078, 0.9623], ["O", 0.0506, 0.0533, 0.6198], ["O", 0.9062, 0.4201, 0.812]]}, "definitions": "The barrier for holes is the channel's valence edge less the insulator's, and that for electrons is the insulator's conduction edge less the channel's. By our own rule, the glass's valence edge passes over one filled level for every 20 anions, which in oxides usually puts it 0.2 to 0.7 eV under the highest, and with nitrogen can put it further. Its conduction edge passes over up to as many empty levels that are spread over fewer than ten atoms.", "run_times": ["r²SCAN and HSE06 on the channel's crystal (4 atoms): 11 s on 16 vCPUs (Intel Xeon).", "melt, quench and vibrations of the glass with PET-MAD, 6 runs (98 atoms): 1,443 to 2,080 s each on 4 vCPUs (AMD EPYC).", "r²SCAN relaxation of the glass in the DFT code, 6 runs (98 atoms): 178 to 761 s each on 16 vCPUs (Intel Xeon).", "levels of the glass in the DFT code, once with HSE06 and twice with dielectric-dependent PBE0, 6 runs (98 atoms): 370 to 592 s each on 16 vCPUs (Intel Xeon).", "melt and quench of the insulator on the channel with PET-MAD, 10 runs (280 atoms): 638 to 1,789 s each on 16 vCPUs (AMD EPYC, Intel Xeon).", "r²SCAN relaxation of the stack in the DFT code, 10 runs (370 atoms): 399 to 943 s each on 16 vCPUs (Intel Xeon)."]}